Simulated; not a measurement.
{"formula": "Rb2Cd2TeO6", "space_group": "C2/m", "property": "band gap", "method": {"name": "HSE06, without phonons or spin–orbit coupling, but for the values that name the coupling", "program": "dft", "known_error": "In our tests on 31 oxides and halides of Zn, Cd, Ga, In, Ge, Sn or Sb, HSE06's gap was nearly always narrower than the measured one, by 0.55 eV on average."}, "notes": ["HSE06's band edges were sought on its k-mesh, at points where the ground state's bands lie at or near their edges, and where its own levels pointed to a narrower gap. So a place that symmetry doesn't fix is usually taken from those bands, and is only rough.", "The change that spin–orbit coupling makes to the gap is from HSE06 made self-consistent with it.", "Coordinates of k are in the reciprocal axes of the conventional cell."], "values": {"band_gap_eV": 3.31, "gap_type": "indirect", "valence_top_at": "near k = (0.21, 1, −0.2)", "conduction_bottom_at": "Γ", "least_direct_gap_eV": 3.35, "least_direct_gap_at": "Γ", "band_gap_with_spin_orbit_eV": 3.31, "least_direct_gap_with_spin_orbit_eV": 3.35}, "structure": {"cell": {"a": 5.799, "b": 9.786, "c": 6.847, "beta": 108.79}, "sites": [["Rb", "4g", 0, 0.1765, 0], ["Cd", "4h", 0, 0.3356, 0.5], ["Te", "2c", 0, 0, 0.5], ["O", "4i", 0.2179, 0, 0.3331], ["O", "8j", 0.2026, 0.1435, 0.6705]], "relaxed_in": "r²SCAN", "starting_structure": "a calculated one from the Alexandria database"}, "ground_state": {"method": "r²SCAN", "program": "dft", "energy_above_hull_meV_per_atom": 0, "band_gap_eV": 2.29, "band_gap_with_spin_orbit_eV": 2.29, "magnetic_order": "none"}, "run_times": {"this_property": ["HSE06 single point with band energies, 2 runs (11 atoms): 11 s (3×3×3 k-mesh, bands at 1 k-point) and 20 s (48 k-points, bands at 7 k-points) on 16 vCPUs (AMD EPYC).", "HSE06+SOC single point with band energies (11 atoms, 3×3×3 k-mesh, bands at 1 k-point): 55 s on 16 vCPUs (AMD EPYC).", "Together these used 23 vCPU-minutes."]}}